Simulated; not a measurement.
{"formula": "Rb3KHg2F9", "space_group": "P-3m1", "property": "Bader charges", "method": {"name": "r²SCAN, with Bader's analysis of the density", "program": "our DFT code", "known_error": "In our tests on over 100 crystals, our DFT code's and VASP's mean charges of an element differed by 0.01 e in the median, and by about 0.3 e at most, in perchlorates, where our DFT code's match a calculation with all the electrons."}, "notes": ["Sites are numbered by element in the order of the structure's list, and are given only where an element's atoms differ by 0.05 e or more.", "A Bader charge is not an oxidation state: in a salt it's usually smaller, and in an alloy it also counts how the atoms share the space.", "Our own script averages the atoms' charges, and gives any maximum of the density on a bond between two like atoms of a non-metal or metalloid to those atoms.", "Electrons between the atoms, as in an electride, count as an atom's unless the density has a maximum there.", "The values leave out spin–orbit coupling.", "The remaining notes are on the crystal's structure and ground state.", "Without a U, r²SCAN can turn an insulating oxide or halide with moments into a metal.", "r²SCAN can give a metal moments that are too large, or that the real one lacks, and can choose the wrong order."], "caution": "The crystal's structure or ground state is in some doubt; see the notes after the results.", "values": {"mean_charges_e": {"Rb": 0.92, "K": 0.88, "Hg": 1.44, "F": -0.73}, "charges_of_unlike_sites_e": {"F1": -0.69, "F2": -0.74}, "mean_basin_volumes_Å3": {"Rb": 28.5, "K": 17.0, "Hg": 16.4, "F": 17.1}}, "structure": {"cell": {"a": 6.462, "c": 7.982}, "sites": [["Rb", "1a", 0, 0, 0], ["Rb", "2d", "1/3", "2/3", 0.3425], ["K", "1b", 0, 0, 0.5], ["Hg", "2d", "1/3", "2/3", 0.8433], ["F", "3e", 0.5, 0, 0], ["F", "6i", 0.1729, 0.8271, 0.6897]], "relaxed_in": "r²SCAN", "starting_structure": "a calculated one from the Alexandria database"}, "ground_state": {"method": "r²SCAN", "program": "our DFT code", "energy_above_hull_meV_per_atom": 14, "magnetic_order": "ferromagnetic", "kind_of_order_is_decided_in_this_method": false}, "notes_on_the_results": {"notes": ["The remaining notes are on the crystal's structure and ground state.", "The magnetic order is undecided, since the lowest states are too close to rank with confidence.", "The Hg ions lie on a symmetry axis and, by a rough count from the net moment, may have their d level partly filled, and no run started from a Jahn–Teller distortion that alternates from ion to ion. So r²SCAN could have missed a gap that needs such a distortion, or an order of the orbitals or charges.", "The ground state's Fermi level lies about 0.2 eV below a gap of about 2.7 eV, with 1 hole between them for every 15 atoms."]}, "run_times": {"this_property": ["Our DFT code, r²SCAN single point with Bader charges (15 atoms, 486 k-points, spin-polarised): 30 s on 16 vCPUs (AMD EPYC)."]}}